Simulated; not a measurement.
{"formula": "Sr3Ga8Ti3O20", "space_group": "P-1", "property": "surface energy and band edges", "of": {"face": "(0 1 0)", "terminations": ["half a plane of SrGaO, with O at 0.23 Å beneath it as cut", "half a plane of SrGaO, with O at 1.05 Å beneath it as cut"]}, "method": {"name": "r²SCAN+U (U = 1.4 eV on Ti) on a slab", "program": "dft"}, "notes": ["The cut leaves half of one plane on each side, and a face that ends in a whole plane can have very different values.", "The cut breaks 7.2 Sr–O (2.49 to 3.13 Å), 6.1 Ga–O (1.82 to 1.86 Å) and 2.0 Ti–O (1.98 Å) bonds per nm², for the two new faces together.", "The slab's two sides differ, so its energy and stress are their means, and any pair of numbers is in the order of the terminations.", "The slab is bare and stoichiometric. A learned potential (PET-OMat) chose its cut and starting positions, from which r²SCAN+U relaxed it, with its middle held.", "The remaining notes are on the crystal's structure and ground state.", "The crystal's structure is within 0.1 Å of space group C2/m.", "r²SCAN+U can choose the wrong magnetic order, or give one to a crystal that really has none.", "A U can give moments to a compound with one d electron that really has none, as it does the metal SrVO₃, and VO₂, whose ions really pair.", "With a U, an order of the d orbitals can distort a crystal far more than it really does."], "caution": "Some of these results are doubtful; see the notes after them.", "values": {"mean_surface_energy_J_per_m2": null, "ionisation_energy_eV": null, "electron_affinity_eV": null}, "structure": {"cell": {"a": 5.132, "b": 9.773, "c": 9.831, "alpha": 73.65, "beta": 75.32, "gamma": 75.4}, "sites": [["Sr", "1a", 0, 0, 0], ["Sr", "2i", 0.2877, 0.7211, 0.7243], ["Ga", "2i", 0.1679, 0.5766, 0.1409], ["Ga", "2i", 0.1693, 0.1404, 0.5759], ["Ga", "2i", 0.3437, 0.0118, 0.2788], ["Ga", "2i", 0.3481, 0.2786, 0.0101], ["Ti", "1g", 0, 0.5, 0.5], ["Ti", "2i", 0.4932, 0.3651, 0.6353], ["O", "2i", 0.01, 0.7164, 0.997], ["O", "2i", 0.0144, 0.9956, 0.7155], ["O", "2i", 0.0954, 0.6943, 0.4563], ["O", "2i", 0.0985, 0.4612, 0.6951], ["O", "2i", 0.3543, 0.1245, 0.3956], ["O", "2i", 0.3554, 0.3958, 0.1235], ["O", "2i", 0.3893, 0.4371, 0.4297], ["O", "2i", 0.4211, 0.67, 0.1654], ["O", "2i", 0.4307, 0.1658, 0.6644], ["O", "2i", 0.4969, 0.9062, 0.9045]], "relaxed_in": "r²SCAN+U (U = 1.4 eV on Ti)", "starting_structure": "a calculated one from the Materials Project", "slab": {"atoms": 136, "thickness_A": 18.4, "surface_cell": {"a": 9.83, "b": 10.26, "gamma": 104.7}}}, "ground_state": {"method": "r²SCAN+U", "program": "dft", "energy_above_hull_meV_per_atom": 48, "magnetic_order": "antiferromagnetic", "kind_of_order_is_decided_in_this_method": false}, "notes_on_the_results": {"notes": ["Those differ slightly, which adds to the error of any difference between the runs, and can by itself fail a check.", "The slab, or the cell that it's set against, may not have kept the crystal's state of spins and orbitals, since the slab has under a quarter of that cell's gap. More than 3.5 Å below the face, neighbouring atoms move 0.5 Å against each other as the slab relaxes, so it may no longer be a piece of this crystal. So its figures are unreliable, and none is given as a value.", "In the slab, the orbitals that have a U started from the crystal's own filling. The free atoms were slightly shaken. Some or all of the outer Ti ions ended in another filling than the crystal's. The outer ions' other fillings weren't searched, and one may lie lower.", "The remaining notes are on the crystal's structure and ground state.", "The crystal's relaxation began in space group C2/m with 34 atoms in the primitive cell, and didn't keep that symmetry.", "Against the structure on which the magnetic orders were first compared, the lowest one's relaxation strains the crystal by up to 1.2% and shifts atoms by up to 0.11 Å."], "on_the_method": {"known_error": "None applies, since it gives no value."}}, "run_times": {"this_property": ["The learned potential PET-OMat, first guess at the structure, which DFT may not use (68 atoms): 18 s on 4 vCPUs (AMD EPYC).", "The learned potential PET-OMat, screening and relaxations of candidate slabs, 6 runs: from 9 s (at most 96 atoms) to 10 min (at most 200 atoms, 6 faces) on 16 vCPUs (AMD EPYC), summing to 22 min.", "r²SCAN+U single point, 2 runs (204 atoms, 9 k-points, spin-polarised, cell with vacuum): 2.0 to 2.3 h each on 32 vCPUs (Intel Xeon).", "r²SCAN+U single point, 18 runs (spin-polarised): from 65 s (68 atoms, 36 k-points) to 79 min (204 atoms, 9 k-points, cell with vacuum) on 16 vCPUs, summing to 6.5 h.", "r²SCAN+U single point, 8 runs (spin-polarised, cell with vacuum): from 26 min (136 atoms, 36 k-points) to 2.4 h (204 atoms, 36 k-points) on 32 vCPUs, summing to 10 h.", "r²SCAN+U relaxation in a fixed cell, 9 runs (spin-polarised): from 9.5 min (68 atoms, 36 k-points, 16 steps) to 88 min (136 atoms, 9 k-points, cell with vacuum, 11 steps) on 16 vCPUs, summing to 6.0 h.", "r²SCAN+U relaxation in a fixed cell, 4 runs (spin-polarised, cell with vacuum): from 12 min (136 atoms, 16 k-points, 2 steps) to 62 min (204 atoms, 9 k-points, 10 steps) on 32 vCPUs, summing to 2.5 h.", "r²SCAN+U single point with band energies, 4 runs (spin-polarised): from 39 s (68 atoms, 12 k-points, bands at 1 k-point) to 46 min (204 atoms, 9 k-points, bands at 14 k-points, cell with vacuum) on 16 vCPUs, summing to 81 min.", "r²SCAN+U single point, with its SCF unconverged, 3 runs (204 atoms, 9 k-points, spin-polarised, cell with vacuum): 2.2 to 5.0 h each on 32 vCPUs (Intel Xeon), summing to 9.5 h.", "r²SCAN+U single point, out of memory, 2 runs (204 atoms, 9 k-points, spin-polarised, cell with vacuum): 43 s each on 32 vCPUs (Intel Xeon).", "r²SCAN+U single point, unfinished (204 atoms, 30 k-points, spin-polarised, cell with vacuum): 2.1 h on 32 vCPUs (Intel Xeon).", "HSE06 single point with band energies (68 atoms, 8 k-points, bands at 3 k-points, spin-polarised): 2.9 min on 32 vCPUs (AMD EPYC).", "Together these used 1153 vCPU-hours.", "These runs were for 9 cuts of its faces together."]}}